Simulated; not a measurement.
{"material": "amorphous Ta₀.₇B₀.₃O₂.₂ on 4H-SiC", "family": "amorphous insulators on GaN and silicon carbide", "design": {"channel": "4H-SiC", "host": "Ta", "guest": "B", "share": 0.3, "nitrogen": 0}, "what": "one periodic stack of amorphous Ta₀.₇B₀.₃O₂.₂ and 4H-SiC(0001), with two interfaces", "formula": "Ta21B9C120H24O78Si120", "method": "Quenched from the melt with the learned potential PET-MAD, and partly relaxed in r²SCAN with the channel's inner planes held. The barriers use this stack's line-up, HSE06 edges for the channel, and dielectric-dependent PBE0 edges for the vibrating glass. The channel is two mirrored halves, whose backs are capped with hydrogen and face each other across a gap.", "check_against_measurements": {"summary": "Barriers for holes were compared with 18 photoemission values from three groups, mostly of simple oxides on GaN. A change of insulator within one group's values was 0.63 eV off, against 1.03 eV for predicting no change, but among the metal oxides alone it was hardly better than predicting no change. Barriers for electrons failed the same check (1.6 eV off, no better than no change), and oxynitrides, the interface's own dipole and the other properties are unchecked.", "properties": {"barrier for holes": {"bar": "missed, with an error in a change of 0.63 eV, where 0.5 was allowed and predicting no change gives 1.03", "least_change_taken_as_resolved": "0.65 eV"}}, "failed": {"barrier for electrons": "an error in a change of 1.63 eV, against a bar of 0.50 and 1.60 for predicting no change"}}, "known_limit": "Against 12 measured cases on GaN and SiC, ten of this method's conduction edges were within about 0.8 eV, as often high as low. MgO's was about 3 eV too low, and that of an oxide of Al and Ti 1.5 eV too high. So a change in the barrier for electrons between insulators was no better than predicting none.", "caveats": ["By our own rule, a cell is partly crystallised if its cations' strongest Bragg peak is over half a perfect crystal's. Glassy ones have 0.15 to 0.4 of it, and some lie between.", "The hybrid's gaps of these glasses can miss those of real films by about 2 eV either way. Silica's is 9.9 eV against a measured 8.9 (Afanas'ev and Stesmans, 2000), and MgO's barriers on GaN are 2.3 eV for holes and 0.1 for electrons, against a measured 1.2 and 2.8 (Supardan and colleagues, 2019)."], "quench_ps": 13.8, "partly_crystallised": false, "strongest_bragg_peak_of_the_cations": 0.411, "barriers_ev": {"electrons": 0.746, "holes": 2.121}, "r2scan_gap_at_one_k_point_ev": 2.68, "largest_force_left_ev_angstrom": 0.153, "structure_from_learned_potential": {"lattice_angstrom": [[9.228, 5.328, 0.0], [-9.228, 5.328, 0.0], [0.0, 0.0, 44.342]], "sites_fractional": [["Si", 0.9951, 0.5105, 0.6204], ["Si", 0.1656, 0.8383, 0.6184], ["Si", 0.0052, 0.0067, 0.6174], ["Si", 0.1638, 0.3342, 0.6178], ["Si", 0.3318, 0.6754, 0.6192], ["Si", 0.3288, 0.1729, 0.6165], ["Si", 0.5013, 0.508, 0.6183], ["Si", 0.6616, 0.8292, 0.6197], ["Si", 0.5005, 0.0058, 0.6164], ["Si", 0.6594, 0.3328, 0.6188], ["Si", 0.8318, 0.6726, 0.6157], ["Si", 0.8375, 0.1722, 0.6211], ["C", 0.164, 0.6706, 0.6045], ["C", 0.3312, 0.0052, 0.6035], ["C", 0.1654, 0.1721, 0.6015], ["C", 0.3316, 0.5052, 0.6056], ["C", 0.5004, 0.8366, 0.6039], ["C", 0.4974, 0.3385, 0.604], ["C", 0.6651, 0.67, 0.6027], ["C", 0.8313, 0.0007, 0.6066], ["C", 0.6707, 0.1717, 0.6047], ["C", 0.8277, 0.5011, 0.6044], ["C", 0.0012, 0.8381, 0.6033], ["C", 0.9993, 0.3414, 0.6059], ["Si", 0.166, 0.667, 0.5617], ["Si", 0.3323, 0.0005, 0.5611], ["Si", 0.1665, 0.1675, 0.5603], ["Si", 0.3329, 0.5009, 0.562], ["Si", 0.5002, 0.8335, 0.5615], ["Si", 0.4997, 0.3345, 0.5613], ["Si", 0.6662, 0.6673, 0.5608], ["Si", 0.8324, 0.0, 0.5624], ["Si", 0.6682, 0.1678, 0.5618], ["Si", 0.8322, 0.4995, 0.5615], ["Si", 0.0008, 0.8345, 0.561], ["Si", 0.9996, 0.335, 0.5622], ["C", 0.1667, 0.5, 0.5472], ["C", 0.3333, 0.8333, 0.5472], ["C", 0.1667, 1.0, 0.5472], ["C", 0.3333, 0.3333, 0.5472], ["C", 0.5, 0.6667, 0.5472], ["C", 0.5, 0.1667, 0.5472], ["C", 0.6667, 0.5, 0.5472], ["C", 0.8333, 0.8333, 0.5472], ["C", 0.6667, 1.0, 0.5472], ["C", 0.8333, 0.3333, 0.5472], ["C", 0.0, 0.6667, 0.5472], ["C", 0.0, 0.1667, 0.5472], ["Si", 0.1667, 0.5, 0.5045], ["Si", 0.3333, 0.8333, 0.5045], ["Si", 0.1667, 1.0, 0.5045], ["Si", 0.3333, 0.3333, 0.5045], ["Si", 0.5, 0.6667, 0.5045], ["Si", 0.5, 0.1667, 0.5045], ["Si", 0.6667, 0.5, 0.5045], ["Si", 0.8333, 0.8333, 0.5045], ["Si", 0.6667, 1.0, 0.5045], ["Si", 0.8333, 0.3333, 0.5045], ["Si", 0.0, 0.6667, 0.5045], ["Si", 0.0, 0.1667, 0.5045], ["C", 0.1667, 0.6667, 0.4902], ["C", 0.3333, 0.0, 0.4902], ["C", 0.1667, 0.1667, 0.4902], ["C", 0.3333, 0.5, 0.4902], ["C", 0.5, 0.8333, 0.4902], ["C", 0.5, 0.3333, 0.4902], ["C", 0.6667, 0.6667, 0.4902], ["C", 0.8333, 0.0, 0.4902], ["C", 0.6667, 0.1667, 0.4902], ["C", 0.8333, 0.5, 0.4902], ["C", 0.0, 0.8333, 0.4902], ["C", 0.0, 0.3333, 0.4902], ["Si", 0.1667, 0.6667, 0.4477], ["Si", 0.3333, 0.0, 0.4477], ["Si", 0.1667, 0.1667, 0.4477], ["Si", 0.3333, 0.5, 0.4477], ["Si", 0.5, 0.8333, 0.4477], ["Si", 0.5, 0.3333, 0.4477], ["Si", 0.6667, 0.6667, 0.4477], ["Si", 0.8333, 0.0, 0.4477], ["Si", 0.6667, 0.1667, 0.4477], ["Si", 0.8333, 0.5, 0.4477], ["Si", 0.0, 0.8333, 0.4477], ["Si", 0.0, 0.3333, 0.4477], ["C", 1.0, 0.5, 0.4336], ["C", 0.1667, 0.8333, 0.4336], ["C", 0.0, 0.0, 0.4336], ["C", 0.1667, 0.3333, 0.4336], ["C", 0.3333, 0.6667, 0.4336], ["C", 0.3333, 0.1667, 0.4336], ["C", 0.5, 0.5, 0.4336], ["C", 0.6667, 0.8333, 0.4336], ["C", 0.5, 1.0, 0.4336], ["C", 0.6667, 0.3333, 0.4336], ["C", 0.8333, 0.6667, 0.4336], ["C", 0.8333, 0.1667, 0.4336], ["Si", 1.0, 0.5, 0.3909], ["Si", 0.1667, 0.8333, 0.3909], ["Si", 0.0, 0.0, 0.3909], ["Si", 0.1667, 0.3333, 0.3909], ["Si", 0.3333, 0.6667, 0.3909], ["Si", 0.3333, 0.1667, 0.3909], ["Si", 0.5, 0.5, 0.3909], ["Si", 0.6667, 0.8333, 0.3909], ["Si", 0.5, 1.0, 0.3909], ["Si", 0.6667, 0.3333, 0.3909], ["Si", 0.8333, 0.6667, 0.3909], ["Si", 0.8333, 0.1667, 0.3909], ["C", 0.1667, 0.6667, 0.3767], ["C", 0.3333, 0.0, 0.3767], ["C", 0.1667, 0.1667, 0.3767], ["C", 0.3333, 0.5, 0.3767], ["C", 0.5, 0.8333, 0.3767], ["C", 0.5, 0.3333, 0.3767], ["C", 0.6667, 0.6667, 0.3767], ["C", 0.8333, 0.0, 0.3767], ["C", 0.6667, 0.1667, 0.3767], ["C", 0.8333, 0.5, 0.3767], ["C", 0.0, 0.8333, 0.3767], ["C", 0.0, 0.3333, 0.3767], ["H", 0.1667, 0.6667, 0.3525], ["H", 0.3333, 0.0, 0.3525], ["H", 0.1667, 0.1667, 0.3525], ["H", 0.3333, 0.5, 0.3525], ["H", 0.5, 0.8333, 0.3525], ["H", 0.5, 0.3333, 0.3525], ["H", 0.6667, 0.6667, 0.3525], ["H", 0.8333, 0.0, 0.3525], ["H", 0.6667, 0.1667, 0.3525], ["H", 0.8333, 0.5, 0.3525], ["H", 0.0, 0.8333, 0.3525], ["H", 0.0, 0.3333, 0.3525], ["Si", 0.9976, 0.4989, 0.0015], ["Si", 0.1695, 0.8337, 0.9995], ["Si", 0.9993, 0.9992, 0.9997], ["Si", 0.1704, 0.3373, 0.0006], ["Si", 0.3368, 0.6686, 0.0009], ["Si", 0.3313, 0.1575, 0.9972], ["Si", 0.5003, 0.5016, 0.9993], ["Si", 0.6667, 0.8325, 0.0015], ["Si", 0.5014, 0.9984, 0.0017], ["Si", 0.6733, 0.3352, 0.9998], ["Si", 0.8307, 0.6658, 0.0006], ["Si", 0.8375, 0.1641, 0.9993], ["C", 0.1671, 0.6655, 0.0137], ["C", 0.3346, 0.9984, 0.0148], ["C", 0.1686, 0.1669, 0.0128], ["C", 0.3361, 0.5015, 0.0149], ["C", 0.5015, 0.8329, 0.0155], ["C", 0.5002, 0.331, 0.0112], ["C", 0.6655, 0.6655, 0.0148], ["C", 0.8337, 0.9985, 0.0148], ["C", 0.6704, 0.1671, 0.0135], ["C", 0.8335, 0.5017, 0.0154], ["C", 0.0007, 0.8325, 0.0133], ["C", 0.001, 0.3327, 0.0141], ["Si", 0.1668, 0.6667, 0.0566], ["Si", 0.3333, 0.0, 0.0568], ["Si", 0.1673, 0.1666, 0.0561], ["Si", 0.3341, 0.5004, 0.057], ["Si", 0.5002, 0.8331, 0.0574], ["Si", 0.4996, 0.3326, 0.0556], ["Si", 0.6662, 0.6663, 0.0571], ["Si", 0.8334, 0.9999, 0.057], ["Si", 0.6676, 0.1669, 0.0565], ["Si", 0.8331, 0.5004, 0.0573], ["Si", 0.0001, 0.8332, 0.0564], ["Si", 1.0, 0.3329, 0.0568], ["C", 0.1667, 0.5, 0.0709], ["C", 0.3333, 0.8333, 0.0709], ["C", 0.1667, 1.0, 0.0709], ["C", 0.3333, 0.3333, 0.0709], ["C", 0.5, 0.6667, 0.0709], ["C", 0.5, 0.1667, 0.0709], ["C", 0.6667, 0.5, 0.0709], ["C", 0.8333, 0.8333, 0.0709], ["C", 0.6667, 1.0, 0.0709], ["C", 0.8333, 0.3333, 0.0709], ["C", 0.0, 0.6667, 0.0709], ["C", 0.0, 0.1667, 0.0709], ["Si", 0.1667, 0.5, 0.1136], ["Si", 0.3333, 0.8333, 0.1136], ["Si", 0.1667, 1.0, 0.1136], ["Si", 0.3333, 0.3333, 0.1136], ["Si", 0.5, 0.6667, 0.1136], ["Si", 0.5, 0.1667, 0.1136], ["Si", 0.6667, 0.5, 0.1136], ["Si", 0.8333, 0.8333, 0.1136], ["Si", 0.6667, 1.0, 0.1136], ["Si", 0.8333, 0.3333, 0.1136], ["Si", 0.0, 0.6667, 0.1136], ["Si", 0.0, 0.1667, 0.1136], ["C", 0.1667, 0.6667, 0.1278], ["C", 0.3333, 0.0, 0.1278], ["C", 0.1667, 0.1667, 0.1278], ["C", 0.3333, 0.5, 0.1278], ["C", 0.5, 0.8333, 0.1278], ["C", 0.5, 0.3333, 0.1278], ["C", 0.6667, 0.6667, 0.1278], ["C", 0.8333, 0.0, 0.1278], ["C", 0.6667, 0.1667, 0.1278], ["C", 0.8333, 0.5, 0.1278], ["C", 0.0, 0.8333, 0.1278], ["C", 0.0, 0.3333, 0.1278], ["Si", 0.1667, 0.6667, 0.1704], ["Si", 0.3333, 0.0, 0.1704], ["Si", 0.1667, 0.1667, 0.1704], ["Si", 0.3333, 0.5, 0.1704], ["Si", 0.5, 0.8333, 0.1704], ["Si", 0.5, 0.3333, 0.1704], ["Si", 0.6667, 0.6667, 0.1704], ["Si", 0.8333, 0.0, 0.1704], ["Si", 0.6667, 0.1667, 0.1704], ["Si", 0.8333, 0.5, 0.1704], ["Si", 0.0, 0.8333, 0.1704], ["Si", 0.0, 0.3333, 0.1704], ["C", 1.0, 0.5, 0.1844], ["C", 0.1667, 0.8333, 0.1844], ["C", 0.0, 0.0, 0.1844], ["C", 0.1667, 0.3333, 0.1844], ["C", 0.3333, 0.6667, 0.1844], ["C", 0.3333, 0.1667, 0.1844], ["C", 0.5, 0.5, 0.1844], ["C", 0.6667, 0.8333, 0.1844], ["C", 0.5, 1.0, 0.1844], ["C", 0.6667, 0.3333, 0.1844], ["C", 0.8333, 0.6667, 0.1844], ["C", 0.8333, 0.1667, 0.1844], ["Si", 1.0, 0.5, 0.2271], ["Si", 0.1667, 0.8333, 0.2271], ["Si", 0.0, 0.0, 0.2271], ["Si", 0.1667, 0.3333, 0.2271], ["Si", 0.3333, 0.6667, 0.2271], ["Si", 0.3333, 0.1667, 0.2271], ["Si", 0.5, 0.5, 0.2271], ["Si", 0.6667, 0.8333, 0.2271], ["Si", 0.5, 1.0, 0.2271], ["Si", 0.6667, 0.3333, 0.2271], ["Si", 0.8333, 0.6667, 0.2271], ["Si", 0.8333, 0.1667, 0.2271], ["C", 0.1667, 0.6667, 0.2414], ["C", 0.3333, 0.0, 0.2414], ["C", 0.1667, 0.1667, 0.2414], ["C", 0.3333, 0.5, 0.2414], ["C", 0.5, 0.8333, 0.2414], ["C", 0.5, 0.3333, 0.2414], ["C", 0.6667, 0.6667, 0.2414], ["C", 0.8333, 0.0, 0.2414], ["C", 0.6667, 0.1667, 0.2414], ["C", 0.8333, 0.5, 0.2414], ["C", 0.0, 0.8333, 0.2414], ["C", 0.0, 0.3333, 0.2414], ["H", 0.1667, 0.6667, 0.2655], ["H", 0.3333, 0.0, 0.2655], ["H", 0.1667, 0.1667, 0.2655], ["H", 0.3333, 0.5, 0.2655], ["H", 0.5, 0.8333, 0.2655], ["H", 0.5, 0.3333, 0.2655], ["H", 0.6667, 0.6667, 0.2655], ["H", 0.8333, 0.0, 0.2655], ["H", 0.6667, 0.1667, 0.2655], ["H", 0.8333, 0.5, 0.2655], ["H", 0.0, 0.8333, 0.2655], ["H", 0.0, 0.3333, 0.2655], ["O", 0.3646, 0.9562, 0.7536], ["O", 0.1985, 0.0517, 0.9028], ["B", 0.8352, 0.7939, 0.7296], ["Ta", 0.5535, 0.6293, 0.7468], ["O", 0.2483, 0.1357, 0.7582], ["Ta", 0.8627, 0.4392, 0.8212], ["O", 0.3182, 0.1231, 0.9613], ["O", 0.4675, 0.1159, 0.9144], ["O", 0.5861, 0.6655, 0.8497], ["O", 0.6924, 0.9981, 0.9157], ["O", 0.215, 0.2722, 0.8001], ["Ta", 0.9199, 0.6438, 0.6851], ["O", 0.4779, 0.7662, 0.7451], ["O", 0.8638, 0.1838, 0.6579], ["O", 0.7382, 0.5209, 0.6988], ["O", 0.9731, 0.4902, 0.9647], ["O", 0.0451, 0.0343, 0.6532], ["O", 0.5145, 0.5314, 0.6551], ["O", 0.3705, 0.7772, 0.7955], ["Ta", 0.032, 0.5787, 0.9001], ["O", 0.8119, 0.1335, 0.7162], ["O", 0.5, 0.5216, 0.962], ["O", 0.0323, 0.4187, 0.8131], ["O", 0.9785, 0.5386, 0.6567], ["O", 0.6931, 0.4585, 0.8385], ["B", 0.5758, 0.6587, 0.6718], ["O", 0.9494, 0.5427, 0.7237], ["Ta", 0.7304, 0.4518, 0.743], ["Ta", 0.5071, 0.7579, 0.8216], ["Ta", 0.6804, 0.6692, 0.9339], ["O", 0.0893, 0.9104, 0.8024], ["O", 0.8028, 0.4161, 0.779], ["O", 0.8411, 0.6914, 0.6521], ["B", 0.4694, 0.0432, 0.7731], ["O", 0.5685, 0.6475, 0.7027], ["O", 0.2307, 0.1138, 0.8439], ["O", 0.1051, 0.7385, 0.7729], ["Ta", 0.8861, 0.0403, 0.9321], ["Ta", 0.2737, 0.7467, 0.7576], ["O", 0.3517, 0.6759, 0.9639], ["O", 0.4092, 0.3296, 0.706], ["O", 0.773, 0.6716, 0.7479], ["Ta", 0.5665, 0.4848, 0.8619], ["O", 0.8185, 0.8418, 0.9171], ["B", 0.1687, 0.1667, 0.6639], ["B", 0.8411, 0.4291, 0.9497], ["O", 0.3113, 0.1865, 0.6538], ["O", 0.3359, 0.7049, 0.6557], ["Ta", 0.312, 0.5053, 0.9348], ["O", 0.1493, 0.5402, 0.7485], ["Ta", 0.2463, 0.0993, 0.8018], ["O", 0.3573, 0.4768, 0.749], ["O", 0.8522, 0.4542, 0.9195], ["O", 0.5672, 0.447, 0.7582], ["Ta", 0.2271, 0.2181, 0.8797], ["Ta", 0.3405, 0.8626, 0.6797], ["Ta", 0.1905, 0.3983, 0.8265], ["O", 0.654, 0.5468, 0.9016], ["Ta", 0.2508, 0.2805, 0.7351], ["O", 0.0586, 0.4251, 0.7005], ["B", 0.6367, 0.1023, 0.8427], ["O", 0.2352, 0.7558, 0.713], ["O", 0.5018, 0.6806, 0.9188], ["O", 0.5553, 0.1061, 0.8662], ["O", 0.4901, 0.0107, 0.6523], ["O", 0.9353, 0.8102, 0.7088], ["O", 0.804, 0.6555, 0.9637], ["O", 0.4652, 0.2703, 0.8774], ["O", 0.7086, 0.351, 0.9632], ["O", 0.5024, 0.9832, 0.9651], ["O", 0.3642, 0.393, 0.8508], ["B", 0.0571, 0.5056, 0.7253], ["O", 0.9881, 0.9995, 0.9632], ["O", 0.6259, 0.3128, 0.6551], ["O", 0.3593, 0.0453, 0.6968], ["O", 0.6052, 0.9609, 0.8335], ["O", 0.9494, 0.653, 0.8145], ["O", 0.1899, 0.3684, 0.964], ["O", 0.1413, 0.1699, 0.6959], ["O", 0.8541, 0.1572, 0.9627], ["O", 0.3223, 0.5967, 0.8346], ["O", 0.6412, 0.7922, 0.6567], ["O", 0.9686, 0.519, 0.8618], ["O", 0.1688, 0.8355, 0.6559], ["Ta", 0.2773, 0.9734, 0.929], ["Ta", 0.6468, 0.971, 0.7336], ["O", 0.43, 0.1041, 0.7969], ["O", 0.764, 0.8729, 0.7353], ["O", 0.5835, 0.7049, 0.7895], ["O", 0.5318, 0.935, 0.7016], ["Ta", 0.4943, 0.2333, 0.689], ["B", 0.0423, 0.7623, 0.7971], ["B", 0.5017, 0.1672, 0.8856], ["O", 0.0943, 0.7676, 0.907], ["O", 0.1003, 0.2783, 0.8592], ["O", 0.0336, 0.1551, 0.9076], ["O", 0.7459, 0.2306, 0.831], ["Ta", 0.9865, 0.2296, 0.6943], ["O", 0.1774, 0.5324, 0.9118], ["O", 0.3609, 0.8499, 0.9141], ["O", 0.6063, 0.0598, 0.7677], ["Ta", 0.5189, 0.8674, 0.9339], ["O", 0.6243, 0.2689, 0.7224], ["O", 0.1791, 0.8409, 0.9632], ["O", 0.0643, 0.248, 0.7378], ["O", 0.325, 0.3753, 0.9093], ["O", 0.6633, 0.8298, 0.9641], ["O", 0.1555, 0.2981, 0.6545]]}, "structure_after_r2scan": {"lattice_angstrom": [[9.228, 5.328, 0.0], [-9.228, 5.328, 0.0], [0.0, 0.0, 44.342]], "sites_fractional": [["Si", 0.9956, 0.5061, 0.6198], ["Si", 0.1654, 0.8345, 0.6178], ["Si", 0.0034, 0.0024, 0.6167], ["Si", 0.1644, 0.3305, 0.6177], ["Si", 0.3319, 0.6725, 0.6186], ["Si", 0.3288, 0.1682, 0.6154], ["Si", 0.5008, 0.5042, 0.6177], ["Si", 0.6617, 0.826, 0.6197], ["Si", 0.4998, 0.006, 0.6173], ["Si", 0.6601, 0.3312, 0.6182], ["Si", 0.8322, 0.6693, 0.616], ["Si", 0.8367, 0.1683, 0.6206], ["C", 0.1641, 0.6673, 0.6041], ["C", 0.3311, 0.0016, 0.6031], ["C", 0.165, 0.1686, 0.6013], ["C", 0.3313, 0.5023, 0.6054], ["C", 0.501, 0.8367, 0.6046], ["C", 0.497, 0.3354, 0.6035], ["C", 0.6658, 0.6673, 0.6027], ["C", 0.8306, 0.9976, 0.6062], ["C", 0.6701, 0.1691, 0.6047], ["C", 0.8284, 0.4989, 0.6042], ["C", 0.0006, 0.835, 0.6032], ["C", 0.9997, 0.3379, 0.6059], ["Si", 0.166, 0.6664, 0.5616], ["Si", 0.3325, 0.9998, 0.5609], ["Si", 0.1664, 0.167, 0.5601], ["Si", 0.3326, 0.5003, 0.5619], ["Si", 0.5006, 0.8341, 0.5617], ["Si", 0.4996, 0.3341, 0.5611], ["Si", 0.6665, 0.6669, 0.5609], ["Si", 0.832, 0.9991, 0.5622], ["Si", 0.668, 0.1671, 0.5618], ["Si", 0.8323, 0.4992, 0.5615], ["Si", 0.0006, 0.8338, 0.5609], ["Si", 0.9998, 0.3345, 0.5622], ["C", 0.1667, 0.5, 0.5472], ["C", 0.3333, 0.8333, 0.5472], ["C", 0.1667, 1.0, 0.5472], ["C", 0.3333, 0.3333, 0.5472], ["C", 0.5, 0.6667, 0.5472], ["C", 0.5, 0.1667, 0.5472], ["C", 0.6667, 0.5, 0.5472], ["C", 0.8333, 0.8333, 0.5472], ["C", 0.6667, 1.0, 0.5472], ["C", 0.8333, 0.3333, 0.5472], ["C", 0.0, 0.6667, 0.5472], ["C", 0.0, 0.1667, 0.5472], ["Si", 0.1667, 0.5, 0.5045], ["Si", 0.3333, 0.8333, 0.5045], ["Si", 0.1667, 1.0, 0.5045], ["Si", 0.3333, 0.3333, 0.5045], ["Si", 0.5, 0.6667, 0.5045], ["Si", 0.5, 0.1667, 0.5045], ["Si", 0.6667, 0.5, 0.5045], ["Si", 0.8333, 0.8333, 0.5045], ["Si", 0.6667, 1.0, 0.5045], ["Si", 0.8333, 0.3333, 0.5045], ["Si", 0.0, 0.6667, 0.5045], ["Si", 0.0, 0.1667, 0.5045], ["C", 0.1667, 0.6667, 0.4902], ["C", 0.3333, 0.0, 0.4902], ["C", 0.1667, 0.1667, 0.4902], ["C", 0.3333, 0.5, 0.4902], ["C", 0.5, 0.8333, 0.4902], ["C", 0.5, 0.3333, 0.4902], ["C", 0.6667, 0.6667, 0.4902], ["C", 0.8333, 0.0, 0.4902], ["C", 0.6667, 0.1667, 0.4902], ["C", 0.8333, 0.5, 0.4902], ["C", 0.0, 0.8333, 0.4902], ["C", 0.0, 0.3333, 0.4902], ["Si", 0.1667, 0.6667, 0.4477], ["Si", 0.3333, 0.0, 0.4477], ["Si", 0.1667, 0.1667, 0.4477], ["Si", 0.3333, 0.5, 0.4477], ["Si", 0.5, 0.8333, 0.4477], ["Si", 0.5, 0.3333, 0.4477], ["Si", 0.6667, 0.6667, 0.4477], ["Si", 0.8333, 0.0, 0.4477], ["Si", 0.6667, 0.1667, 0.4477], ["Si", 0.8333, 0.5, 0.4477], ["Si", 0.0, 0.8333, 0.4477], ["Si", 0.0, 0.3333, 0.4477], ["C", 1.0, 0.5, 0.4336], ["C", 0.1667, 0.8333, 0.4336], ["C", 0.0, 0.0, 0.4336], ["C", 0.1667, 0.3333, 0.4336], ["C", 0.3333, 0.6667, 0.4336], ["C", 0.3333, 0.1667, 0.4336], ["C", 0.5, 0.5, 0.4336], ["C", 0.6667, 0.8333, 0.4336], ["C", 0.5, 1.0, 0.4336], ["C", 0.6667, 0.3333, 0.4336], ["C", 0.8333, 0.6667, 0.4336], ["C", 0.8333, 0.1667, 0.4336], ["Si", 1.0, 0.5, 0.3909], ["Si", 0.1667, 0.8333, 0.3909], ["Si", 0.0, 0.0, 0.3909], ["Si", 0.1667, 0.3333, 0.3909], ["Si", 0.3333, 0.6667, 0.3909], ["Si", 0.3333, 0.1667, 0.3909], ["Si", 0.5, 0.5, 0.3909], ["Si", 0.6667, 0.8333, 0.3909], ["Si", 0.5, 1.0, 0.3909], ["Si", 0.6667, 0.3333, 0.3909], ["Si", 0.8333, 0.6667, 0.3909], ["Si", 0.8333, 0.1667, 0.3909], ["C", 0.1667, 0.6667, 0.3767], ["C", 0.3333, 0.0, 0.3767], ["C", 0.1667, 0.1667, 0.3767], ["C", 0.3333, 0.5, 0.3767], ["C", 0.5, 0.8333, 0.3767], ["C", 0.5, 0.3333, 0.3767], ["C", 0.6667, 0.6667, 0.3767], ["C", 0.8333, 0.0, 0.3767], ["C", 0.6667, 0.1667, 0.3767], ["C", 0.8333, 0.5, 0.3767], ["C", 0.0, 0.8333, 0.3767], ["C", 0.0, 0.3333, 0.3767], ["H", 0.1667, 0.6667, 0.3525], ["H", 0.3333, 0.0, 0.3525], ["H", 0.1667, 0.1667, 0.3525], ["H", 0.3333, 0.5, 0.3525], ["H", 0.5, 0.8333, 0.3525], ["H", 0.5, 0.3333, 0.3525], ["H", 0.6667, 0.6667, 0.3525], ["H", 0.8333, 0.0, 0.3525], ["H", 0.6667, 0.1667, 0.3525], ["H", 0.8333, 0.5, 0.3525], ["H", 0.0, 0.8333, 0.3525], ["H", 0.0, 0.3333, 0.3525], ["Si", 0.9955, 0.496, 0.0002], ["Si", 0.1694, 0.834, 0.999], ["Si", 0.9991, 0.9968, 1.0], ["Si", 0.1698, 0.335, 0.0005], ["Si", 0.3362, 0.6659, 0.0002], ["Si", 0.3357, 0.1623, 0.9994], ["Si", 0.501, 0.5002, 0.9996], ["Si", 0.6671, 0.8307, 0.0013], ["Si", 0.5002, 0.9963, 0.0015], ["Si", 0.6715, 0.3326, 0.0005], ["Si", 0.8305, 0.6631, 0.0005], ["Si", 0.8373, 0.1617, 0.9989], ["C", 0.1663, 0.6641, 0.0125], ["C", 0.3346, 0.9979, 0.015], ["C", 0.1684, 0.1655, 0.013], ["C", 0.3357, 0.4998, 0.0146], ["C", 0.501, 0.8312, 0.015], ["C", 0.502, 0.3325, 0.0127], ["C", 0.6661, 0.6645, 0.0147], ["C", 0.8338, 0.9969, 0.0147], ["C", 0.6695, 0.1641, 0.0134], ["C", 0.8335, 0.4999, 0.0152], ["C", 0.0004, 0.8304, 0.0132], ["C", 0.0007, 0.3315, 0.0137], ["Si", 0.1664, 0.6662, 0.0561], ["Si", 0.3333, 0.9996, 0.0569], ["Si", 0.1669, 0.1664, 0.0563], ["Si", 0.334, 0.5002, 0.0569], ["Si", 0.5, 0.8327, 0.0572], ["Si", 0.5003, 0.3333, 0.0562], ["Si", 0.6663, 0.6661, 0.057], ["Si", 0.8332, 0.9996, 0.0569], ["Si", 0.6674, 0.1661, 0.0565], ["Si", 0.8334, 0.5003, 0.0571], ["Si", 1.0, 0.8326, 0.0563], ["Si", 0.9998, 0.3327, 0.0565], ["C", 0.1667, 0.5, 0.0709], ["C", 0.3333, 0.8333, 0.0709], ["C", 0.1667, 1.0, 0.0709], ["C", 0.3333, 0.3333, 0.0709], ["C", 0.5, 0.6667, 0.0709], ["C", 0.5, 0.1667, 0.0709], ["C", 0.6667, 0.5, 0.0709], ["C", 0.8333, 0.8333, 0.0709], ["C", 0.6667, 1.0, 0.0709], ["C", 0.8333, 0.3333, 0.0709], ["C", 0.0, 0.6667, 0.0709], ["C", 0.0, 0.1667, 0.0709], ["Si", 0.1667, 0.5, 0.1136], ["Si", 0.3333, 0.8333, 0.1136], ["Si", 0.1667, 1.0, 0.1136], ["Si", 0.3333, 0.3333, 0.1136], ["Si", 0.5, 0.6667, 0.1136], ["Si", 0.5, 0.1667, 0.1136], ["Si", 0.6667, 0.5, 0.1136], ["Si", 0.8333, 0.8333, 0.1136], ["Si", 0.6667, 1.0, 0.1136], ["Si", 0.8333, 0.3333, 0.1136], ["Si", 0.0, 0.6667, 0.1136], ["Si", 0.0, 0.1667, 0.1136], ["C", 0.1667, 0.6667, 0.1278], ["C", 0.3333, 0.0, 0.1278], ["C", 0.1667, 0.1667, 0.1278], ["C", 0.3333, 0.5, 0.1278], ["C", 0.5, 0.8333, 0.1278], ["C", 0.5, 0.3333, 0.1278], ["C", 0.6667, 0.6667, 0.1278], ["C", 0.8333, 0.0, 0.1278], ["C", 0.6667, 0.1667, 0.1278], ["C", 0.8333, 0.5, 0.1278], ["C", 0.0, 0.8333, 0.1278], ["C", 0.0, 0.3333, 0.1278], ["Si", 0.1667, 0.6667, 0.1704], ["Si", 0.3333, 0.0, 0.1704], ["Si", 0.1667, 0.1667, 0.1704], ["Si", 0.3333, 0.5, 0.1704], ["Si", 0.5, 0.8333, 0.1704], ["Si", 0.5, 0.3333, 0.1704], ["Si", 0.6667, 0.6667, 0.1704], ["Si", 0.8333, 0.0, 0.1704], ["Si", 0.6667, 0.1667, 0.1704], ["Si", 0.8333, 0.5, 0.1704], ["Si", 0.0, 0.8333, 0.1704], ["Si", 0.0, 0.3333, 0.1704], ["C", 1.0, 0.5, 0.1844], ["C", 0.1667, 0.8333, 0.1844], ["C", 0.0, 0.0, 0.1844], ["C", 0.1667, 0.3333, 0.1844], ["C", 0.3333, 0.6667, 0.1844], ["C", 0.3333, 0.1667, 0.1844], ["C", 0.5, 0.5, 0.1844], ["C", 0.6667, 0.8333, 0.1844], ["C", 0.5, 1.0, 0.1844], ["C", 0.6667, 0.3333, 0.1844], ["C", 0.8333, 0.6667, 0.1844], ["C", 0.8333, 0.1667, 0.1844], ["Si", 1.0, 0.5, 0.2271], ["Si", 0.1667, 0.8333, 0.2271], ["Si", 0.0, 0.0, 0.2271], ["Si", 0.1667, 0.3333, 0.2271], ["Si", 0.3333, 0.6667, 0.2271], ["Si", 0.3333, 0.1667, 0.2271], ["Si", 0.5, 0.5, 0.2271], ["Si", 0.6667, 0.8333, 0.2271], ["Si", 0.5, 1.0, 0.2271], ["Si", 0.6667, 0.3333, 0.2271], ["Si", 0.8333, 0.6667, 0.2271], ["Si", 0.8333, 0.1667, 0.2271], ["C", 0.1667, 0.6667, 0.2414], ["C", 0.3333, 0.0, 0.2414], ["C", 0.1667, 0.1667, 0.2414], ["C", 0.3333, 0.5, 0.2414], ["C", 0.5, 0.8333, 0.2414], ["C", 0.5, 0.3333, 0.2414], ["C", 0.6667, 0.6667, 0.2414], ["C", 0.8333, 0.0, 0.2414], ["C", 0.6667, 0.1667, 0.2414], ["C", 0.8333, 0.5, 0.2414], ["C", 0.0, 0.8333, 0.2414], ["C", 0.0, 0.3333, 0.2414], ["H", 0.1667, 0.6667, 0.2655], ["H", 0.3333, 0.0, 0.2655], ["H", 0.1667, 0.1667, 0.2655], ["H", 0.3333, 0.5, 0.2655], ["H", 0.5, 0.8333, 0.2655], ["H", 0.5, 0.3333, 0.2655], ["H", 0.6667, 0.6667, 0.2655], ["H", 0.8333, 0.0, 0.2655], ["H", 0.6667, 0.1667, 0.2655], ["H", 0.8333, 0.5, 0.2655], ["H", 0.0, 0.8333, 0.2655], ["H", 0.0, 0.3333, 0.2655], ["O", 0.3607, 0.9305, 0.7535], ["O", 0.2188, 0.0409, 0.905], ["B", 0.8331, 0.7717, 0.7311], ["Ta", 0.5536, 0.6069, 0.7459], ["O", 0.2452, 0.1109, 0.7586], ["Ta", 0.8571, 0.4055, 0.8197], ["O", 0.3418, 0.1466, 0.9629], ["O", 0.5034, 0.1278, 0.9155], ["O", 0.5844, 0.6417, 0.8483], ["O", 0.6867, 0.9841, 0.9159], ["O", 0.2138, 0.2464, 0.8001], ["Ta", 0.9218, 0.6326, 0.6852], ["O", 0.4739, 0.7436, 0.7435], ["O", 0.8603, 0.1731, 0.6574], ["O", 0.7403, 0.5086, 0.6981], ["O", 0.9635, 0.4788, 0.9634], ["O", 0.0409, 0.0274, 0.6528], ["O", 0.5127, 0.5248, 0.6545], ["O", 0.3635, 0.7465, 0.7943], ["Ta", 0.0096, 0.5213, 0.8987], ["O", 0.8119, 0.0985, 0.7148], ["O", 0.5015, 0.5148, 0.962], ["O", 0.0263, 0.3836, 0.8103], ["O", 0.981, 0.5304, 0.6563], ["O", 0.6893, 0.4334, 0.8371], ["B", 0.5775, 0.651, 0.6713], ["O", 0.9465, 0.5219, 0.723], ["Ta", 0.727, 0.4255, 0.741], ["Ta", 0.4999, 0.729, 0.8213], ["Ta", 0.6804, 0.6572, 0.9332], ["O", 0.0884, 0.8813, 0.8028], ["O", 0.7965, 0.3891, 0.7771], ["O", 0.8437, 0.6842, 0.6526], ["B", 0.4665, 0.0181, 0.7728], ["O", 0.5728, 0.6354, 0.7021], ["O", 0.2276, 0.0902, 0.8443], ["O", 0.1004, 0.7116, 0.772], ["Ta", 0.883, 0.0283, 0.9323], ["Ta", 0.2696, 0.7209, 0.7567], ["O", 0.3541, 0.6696, 0.9631], ["O", 0.4118, 0.3047, 0.7048], ["O", 0.7699, 0.6455, 0.7483], ["Ta", 0.5679, 0.4632, 0.8613], ["O", 0.8162, 0.8314, 0.9167], ["B", 0.1702, 0.156, 0.6631], ["B", 0.8279, 0.4011, 0.9492], ["O", 0.3096, 0.1721, 0.653], ["O", 0.3375, 0.7011, 0.6551], ["Ta", 0.3143, 0.4906, 0.9342], ["O", 0.1474, 0.5166, 0.7465], ["Ta", 0.2435, 0.0709, 0.8016], ["O", 0.356, 0.4557, 0.747], ["O", 0.8321, 0.3914, 0.919], ["O", 0.5612, 0.4198, 0.7554], ["Ta", 0.2306, 0.1985, 0.8795], ["Ta", 0.3341, 0.8505, 0.6804], ["Ta", 0.1853, 0.3708, 0.8257], ["O", 0.6537, 0.532, 0.9013], ["Ta", 0.2532, 0.2573, 0.7344], ["O", 0.0476, 0.399, 0.6994], ["B", 0.6283, 0.0734, 0.8417], ["O", 0.2243, 0.7341, 0.7119], ["O", 0.5021, 0.6706, 0.9181], ["O", 0.554, 0.0841, 0.8659], ["O", 0.4842, 0.0209, 0.6536], ["O", 0.9352, 0.795, 0.7104], ["O", 0.804, 0.6492, 0.9635], ["O", 0.4681, 0.2515, 0.8763], ["O", 0.6981, 0.3411, 0.9639], ["O", 0.491, 0.9773, 0.9644], ["O", 0.3639, 0.3711, 0.8505], ["B", 0.0508, 0.4809, 0.7242], ["O", 0.9873, 0.9934, 0.9634], ["O", 0.6282, 0.3132, 0.6543], ["O", 0.3453, 0.0237, 0.6986], ["O", 0.5934, 0.9315, 0.833], ["O", 0.9518, 0.6216, 0.8146], ["O", 0.1888, 0.3593, 0.9637], ["O", 0.1457, 0.1546, 0.6951], ["O", 0.8523, 0.151, 0.9622], ["O", 0.3156, 0.5703, 0.8342], ["O", 0.6425, 0.7859, 0.6566], ["O", 0.9505, 0.4557, 0.8598], ["O", 0.17, 0.8303, 0.6552], ["Ta", 0.3179, 0.0002, 0.9337], ["Ta", 0.641, 0.9452, 0.7329], ["O", 0.4276, 0.0779, 0.7968], ["O", 0.7581, 0.8463, 0.7375], ["O", 0.5736, 0.6758, 0.7885], ["O", 0.5273, 0.9167, 0.7005], ["Ta", 0.4901, 0.2052, 0.6862], ["B", 0.0414, 0.7331, 0.7973], ["B", 0.5148, 0.157, 0.8854], ["O", 0.0347, 0.6941, 0.9017], ["O", 0.0998, 0.2543, 0.859], ["O", 0.0344, 0.1323, 0.9074], ["O", 0.7344, 0.1974, 0.8283], ["Ta", 0.985, 0.2064, 0.6929], ["O", 0.1846, 0.5188, 0.9113], ["O", 0.3574, 0.8484, 0.9147], ["O", 0.604, 0.0374, 0.7666], ["Ta", 0.5125, 0.8529, 0.9338], ["O", 0.6272, 0.2464, 0.719], ["O", 0.1855, 0.8525, 0.9625], ["O", 0.0684, 0.229, 0.7366], ["O", 0.3273, 0.3585, 0.9091], ["O", 0.6633, 0.8257, 0.9638], ["O", 0.1572, 0.2893, 0.6544]]}, "definitions": "The barrier for holes is the channel's valence edge less the insulator's, and that for electrons is the insulator's conduction edge less the channel's. By our own rule, the glass's valence edge passes over one filled level for every 20 anions, which in oxides usually puts it 0.2 to 0.7 eV under the highest, and with nitrogen can put it further. Its conduction edge passes over up to as many empty levels that are spread over fewer than ten atoms.", "run_times": ["r²SCAN and HSE06 on the channel's crystal (8 atoms): 8 s on 16 vCPUs (Intel Xeon).", "melt, quench and vibrations of the glass with PET-MAD, 6 runs (96 atoms): 1,229 to 2,830 s each on 4 vCPUs (AMD EPYC, Intel Xeon).", "r²SCAN relaxation of the glass in the DFT code, 6 runs (96 atoms): 150 to 1,438 s each on 16 vCPUs (AMD EPYC, Intel Xeon).", "levels of the glass in the DFT code, once with HSE06 and twice with dielectric-dependent PBE0, 6 runs (96 atoms): 156 to 413 s each on 16 vCPUs (AMD EPYC, Intel Xeon).", "melt and quench of the insulator on the channel with PET-MAD, 10 runs (276 atoms): 571 to 1,566 s each on 16 vCPUs (AMD EPYC, Intel Xeon).", "r²SCAN relaxation of the stack in the DFT code, 10 runs (372 atoms): 154 to 785 s each on 16 vCPUs (AMD EPYC, Intel Xeon)."]}